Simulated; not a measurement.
{"series": "A free film of tetragonal (P4₂/nmc) HfO2 with (110) faces, at its crystal's own lattice, bare", "what_changes": "the thickness", "about": "These values are gathered from the members' own records, and the series may have further members that aren't given here. A pair of members is compared in the methods that have both. The methods disagree on it if two put it in opposite orders, each by more than any stated margin, and it's otherwise too close to tell if one is within that margin. Signs are counted likewise. A percentage is null where the mean size is within the margin. Agreement between methods doesn't show that they're right.", "quantities": [{"quantity": "the mean surface energy of its two faces, in J/m²", "methods_and_checks": ["Single points, in VASP unless another code is named, on r²SCAN+rVV10 structures that the learned potential PET-MAD searched, at 0 K with static nuclei. One-shot HSE06 is HSE06's energy and levels on r²SCAN+rVV10's orbitals, without self-consistency. r²SCAN+rVV10's bare surface energies, as means over Wulff shapes, against 17 measured on oxides, nearly all by calorimetry on powders: 28% off on average (our mark is 25%), and 7 are too large in size; the changes between them are 79% off (mark 50%), and 37 of 49 go the right way. This missed our marks. The measurements disagree too: monoclinic ZrO2 has 3.45 J/m² by its heat of solution (Radha et al., 2009), and 1.93 by that of adsorbing water (Drazin and Castro, 2015). r²SCAN+rVV10's shifts of the outer atoms, against 18 from diffraction on TiO2, Al2O3, MgO and ZnO: 64% off on average (our mark is 40%), and 12 are too large in size; 16 of 18 have the right sign. This missed our marks. A search with twice the effort, from another seed, found a lower form, by over 0.02 J/m², in 0 of 40 bare films that keep their phase. The largest gain was 0.00 J/m², or 0% of their mean surface energy. The records give the forms so found, but a film with no such start may have missed as much."], "members": [{"member": "2 layers", "note": "It keeps its phase only while its symmetry is held.", "r²SCAN+rVV10": 3.187, "r²SCAN": 2.939, "PBEsol": 2.765, "LDA": 3.045, "one-shot HSE06": 2.813, "HSE06": 2.803}, {"member": "3 layers", "note": "It has left its phase, as it was cut."}, {"member": "4 layers", "note": "It keeps its phase only while its symmetry is held.", "r²SCAN+rVV10": 2.519, "r²SCAN": 2.238, "PBEsol": 2.147, "LDA": 2.469, "one-shot HSE06": 2.101, "HSE06": 2.096}, {"member": "5 layers", "note": "It keeps its phase only while its symmetry is held.", "r²SCAN+rVV10": 2.373, "r²SCAN": 2.089, "PBEsol": 2.006, "LDA": 2.332, "one-shot HSE06": 1.954, "HSE06": 1.95, "PBEsol in Quantum ESPRESSO": 2.017}, {"member": "6 layers", "note": "It keeps its phase only while its symmetry is held.", "r²SCAN+rVV10": 2.286, "r²SCAN": 2.0, "PBEsol": 1.924, "LDA": 2.254, "one-shot HSE06": 1.866, "HSE06": 1.862}, {"member": "7 layers", "note": "It keeps its phase only while its symmetry is held.", "r²SCAN+rVV10": 2.222, "r²SCAN": 1.933, "PBEsol": 1.863, "LDA": 2.201, "one-shot HSE06": 1.801, "HSE06": 1.798}, {"member": "8 layers", "note": "A film that we count as having left this phase is 0.70 J/m² lower in r²SCAN+rVV10. Any faces with which it leaves its phase are passed over, so its faces needn't be those that it has at other thicknesses.", "r²SCAN+rVV10": 2.15, "r²SCAN": 1.847, "PBEsol": 1.79, "LDA": 2.139, "one-shot HSE06": 1.697, "HSE06": 1.694}, {"member": "12 layers", "note": "A film that we count as having left this phase is 0.96 J/m² lower in r²SCAN+rVV10. Any faces with which it leaves its phase are passed over, so its faces needn't be those that it has at other thicknesses.", "r²SCAN+rVV10": 2.071, "r²SCAN": 1.749, "PBEsol": 1.693, "LDA": 2.073, "one-shot HSE06": 1.576}], "agreement": {"margin": 0.02, "all methods": {"on_each_member's_sign": {"agree": 7, "disagree": 0}, "on_each_pair's_order": {"agree": 21, "disagree": 0}}, "r²SCAN against r²SCAN+rVV10": {"on_each_member's_sign": {"agree": 7, "disagree": 0}, "on_each_pair's_order": {"agree": 21, "disagree": 0}, "mean_difference": -0.288, "mean_absolute_difference_as_percent_of_the_mean_size": 12.0, "mean_absolute_difference_in_changes_between_members_as_percent_of_their_mean_size": 6.4}, "PBEsol against r²SCAN+rVV10": {"on_each_member's_sign": {"agree": 7, "disagree": 0}, "on_each_pair's_order": {"agree": 21, "disagree": 0}, "mean_difference": -0.374, "mean_absolute_difference_as_percent_of_the_mean_size": 15.6, "mean_absolute_difference_in_changes_between_members_as_percent_of_their_mean_size": 5.5}, "LDA against r²SCAN+rVV10": {"on_each_member's_sign": {"agree": 7, "disagree": 0}, "on_each_pair's_order": {"agree": 21, "disagree": 0}, "mean_difference": -0.0421, "mean_absolute_difference_as_percent_of_the_mean_size": 1.8, "mean_absolute_difference_in_changes_between_members_as_percent_of_their_mean_size": 12.5}, "one-shot HSE06 against r²SCAN+rVV10": {"on_each_member's_sign": {"agree": 7, "disagree": 0}, "on_each_pair's_order": {"agree": 21, "disagree": 0}, "mean_difference": -0.429, "mean_absolute_difference_as_percent_of_the_mean_size": 17.8, "mean_absolute_difference_in_changes_between_members_as_percent_of_their_mean_size": 10.3}, "HSE06 against r²SCAN+rVV10": {"on_each_member's_sign": {"agree": 6, "disagree": 0}, "on_each_pair's_order": {"agree": 15, "disagree": 0}, "mean_difference": -0.422, "mean_absolute_difference_as_percent_of_the_mean_size": 17.2, "mean_absolute_difference_in_changes_between_members_as_percent_of_their_mean_size": 5.9}}}, {"quantity": "the film's energy over the compound's usual crystal, in meV per cation", "methods_and_checks": ["Single points, in VASP unless another code is named, on r²SCAN+rVV10 structures that the learned potential PET-MAD searched, at 0 K with static nuclei. One-shot HSE06 is HSE06's energy and levels on r²SCAN+rVV10's orbitals, without self-consistency. r²SCAN+rVV10's bare surface energies, as means over Wulff shapes, against 17 measured on oxides, nearly all by calorimetry on powders: 28% off on average (our mark is 25%), and 7 are too large in size; the changes between them are 79% off (mark 50%), and 37 of 49 go the right way. This missed our marks. The measurements disagree too: monoclinic ZrO2 has 3.45 J/m² by its heat of solution (Radha et al., 2009), and 1.93 by that of adsorbing water (Drazin and Castro, 2015). r²SCAN+rVV10's shifts of the outer atoms, against 18 from diffraction on TiO2, Al2O3, MgO and ZnO: 64% off on average (our mark is 40%), and 12 are too large in size; 16 of 18 have the right sign. This missed our marks. A search with twice the effort, from another seed, found a lower form, by over 0.02 J/m², in 0 of 40 bare films that keep their phase. The largest gain was 0.00 J/m², or 0% of their mean surface energy. The records give the forms so found, but a film with no such start may have missed as much."], "members": [{"member": "2 layers", "note": "It keeps its phase only while its symmetry is held.", "r²SCAN+rVV10": 2714.2, "r²SCAN": 2532.1, "PBEsol": 2378.4, "LDA": 2585.3, "one-shot HSE06": 2438.0, "HSE06": 2429.2}, {"member": "3 layers", "note": "It has left its phase, as it was cut.", "r²SCAN+rVV10": 1044.5, "r²SCAN": 903.3, "PBEsol": 867.9, "LDA": 1020.0, "one-shot HSE06": 807.2, "HSE06": 804.1}, {"member": "4 layers", "note": "It keeps its phase only while its symmetry is held.", "r²SCAN+rVV10": 1149.8, "r²SCAN": 1055.7, "PBEsol": 1006.1, "LDA": 1116.3, "one-shot HSE06": 1007.8, "HSE06": 1005.2}, {"member": "5 layers", "note": "It keeps its phase only while its symmetry is held.", "r²SCAN+rVV10": 897.9, "r²SCAN": 825.5, "PBEsol": 786.0, "LDA": 871.5, "one-shot HSE06": 789.6, "HSE06": 787.6}, {"member": "6 layers", "note": "It keeps its phase only while its symmetry is held.", "r²SCAN+rVV10": 746.0, "r²SCAN": 688.5, "PBEsol": 655.2, "LDA": 724.1, "one-shot HSE06": 660.2, "HSE06": 658.4}, {"member": "7 layers", "note": "It keeps its phase only while its symmetry is held.", "r²SCAN+rVV10": 643.0, "r²SCAN": 595.8, "PBEsol": 566.8, "LDA": 624.9, "one-shot HSE06": 573.0, "HSE06": 571.5}, {"member": "8 layers", "note": "A film that we count as having left this phase is 0.70 J/m² lower in r²SCAN+rVV10. Any faces with which it leaves its phase are passed over, so its faces needn't be those that it has at other thicknesses.", "r²SCAN+rVV10": 564.0, "r²SCAN": 522.3, "PBEsol": 498.0, "LDA": 548.6, "one-shot HSE06": 499.8, "HSE06": 498.4}, {"member": "12 layers", "note": "A film that we count as having left this phase is 0.96 J/m² lower in r²SCAN+rVV10. Any faces with which it leaves its phase are passed over, so its faces needn't be those that it has at other thicknesses.", "r²SCAN+rVV10": 407.8, "r²SCAN": 384.0, "PBEsol": 363.7, "LDA": 394.9, "one-shot HSE06": 368.6}], "agreement": {"margin": 3.0, "all methods": {"on_each_member's_sign": {"agree": 8, "disagree": 0}, "on_each_pair's_order": {"agree": 28, "disagree": 0}}, "r²SCAN against r²SCAN+rVV10": {"on_each_member's_sign": {"agree": 8, "disagree": 0}, "on_each_pair's_order": {"agree": 28, "disagree": 0}, "mean_difference": -82.5, "mean_absolute_difference_as_percent_of_the_mean_size": 8.1, "mean_absolute_difference_in_changes_between_members_as_percent_of_their_mean_size": 8.6}, "PBEsol against r²SCAN+rVV10": {"on_each_member's_sign": {"agree": 8, "disagree": 0}, "on_each_pair's_order": {"agree": 28, "disagree": 0}, "mean_difference": -131.0, "mean_absolute_difference_as_percent_of_the_mean_size": 12.8, "mean_absolute_difference_in_changes_between_members_as_percent_of_their_mean_size": 13.8}, "LDA against r²SCAN+rVV10": {"on_each_member's_sign": {"agree": 8, "disagree": 0}, "on_each_pair's_order": {"agree": 28, "disagree": 0}, "mean_difference": -35.2, "mean_absolute_difference_as_percent_of_the_mean_size": 3.4, "mean_absolute_difference_in_changes_between_members_as_percent_of_their_mean_size": 4.6}, "one-shot HSE06 against r²SCAN+rVV10": {"on_each_member's_sign": {"agree": 8, "disagree": 0}, "on_each_pair's_order": {"agree": 28, "disagree": 0}, "mean_difference": -128.0, "mean_absolute_difference_as_percent_of_the_mean_size": 12.5, "mean_absolute_difference_in_changes_between_members_as_percent_of_their_mean_size": 13.5}, "HSE06 against r²SCAN+rVV10": {"on_each_member's_sign": {"agree": 7, "disagree": 0}, "on_each_pair's_order": {"agree": 21, "disagree": 0}, "mean_difference": -144.0, "mean_absolute_difference_as_percent_of_the_mean_size": 13.0, "mean_absolute_difference_in_changes_between_members_as_percent_of_their_mean_size": 13.6}}}, {"quantity": "the film's gap, in eV", "methods_and_checks": ["Single points, in VASP unless another code is named, on r²SCAN+rVV10 structures that the learned potential PET-MAD searched, at 0 K with static nuclei. One-shot HSE06 is HSE06's energy and levels on r²SCAN+rVV10's orbitals, without self-consistency. The crystals' ionisation energies in HSE06, one-shot or self-consistent, against 9 from photoemission on oxides and GaN: 7% off on average (our mark is 10%), and 3 are too large in size; the changes between them are 71% off (mark 50%), and 24 of 27 go the right way. This missed our marks. A search with twice the effort, from another seed, found a lower form, by over 0.02 J/m², in 0 of 40 bare films that keep their phase. The largest gain was 0.00 J/m², or 0% of their mean surface energy. The records give the forms so found, but a film with no such start may have missed as much. One-shot gaps are wider than self-consistent ones by 10% in TiO2, 32% in CeO2, and within 5% of them in our other compounds that had both."], "members": [{"member": "2 layers", "note": "It keeps its phase only while its symmetry is held.", "r²SCAN+rVV10": 2.28, "one-shot HSE06": 3.27, "HSE06": 3.17}, {"member": "3 layers", "note": "It has left its phase, as it was cut.", "r²SCAN+rVV10": 4.59, "one-shot HSE06": 5.85, "HSE06": 5.73}, {"member": "4 layers", "note": "It keeps its phase only while its symmetry is held.", "r²SCAN+rVV10": 3.74, "one-shot HSE06": 4.92, "HSE06": 4.79}, {"member": "5 layers", "note": "It keeps its phase only while its symmetry is held.", "r²SCAN+rVV10": 3.87, "one-shot HSE06": 5.14, "HSE06": 5.02}, {"member": "6 layers", "note": "It keeps its phase only while its symmetry is held.", "r²SCAN+rVV10": 3.91, "one-shot HSE06": 5.18, "HSE06": 5.05}, {"member": "7 layers", "note": "It keeps its phase only while its symmetry is held.", "r²SCAN+rVV10": 3.95, "one-shot HSE06": 5.22, "HSE06": 5.1}, {"member": "8 layers", "note": "A film that we count as having left this phase is 0.70 J/m² lower in r²SCAN+rVV10. Any faces with which it leaves its phase are passed over, so its faces needn't be those that it has at other thicknesses.", "r²SCAN+rVV10": 4.1, "one-shot HSE06": 5.34, "HSE06": 5.22}, {"member": "12 layers", "note": "A film that we count as having left this phase is 0.96 J/m² lower in r²SCAN+rVV10. Any faces with which it leaves its phase are passed over, so its faces needn't be those that it has at other thicknesses.", "r²SCAN+rVV10": 4.31, "one-shot HSE06": 5.56}], "agreement": {"margin": 0.05, "all methods": {"on_each_member's_sign": {"agree": 8, "disagree": 0}, "on_each_pair's_order": {"agree": 26, "disagree": 0, "too_close_to_tell": 2}}, "one-shot HSE06 against r²SCAN+rVV10": {"on_each_member's_sign": {"agree": 8, "disagree": 0}, "on_each_pair's_order": {"agree": 26, "disagree": 0, "too_close_to_tell": 2}, "mean_difference": 1.22, "mean_absolute_difference_as_percent_of_the_mean_size": 31.6, "mean_absolute_difference_in_changes_between_members_as_percent_of_their_mean_size": 12.7}, "HSE06 against r²SCAN+rVV10": {"on_each_member's_sign": {"agree": 7, "disagree": 0}, "on_each_pair's_order": {"agree": 19, "disagree": 0, "too_close_to_tell": 2}, "mean_difference": 1.09, "mean_absolute_difference_as_percent_of_the_mean_size": 28.9, "mean_absolute_difference_in_changes_between_members_as_percent_of_their_mean_size": 12.9}}}, {"quantity": "the crystal's ionisation energy through the film's faces, as their mean, in eV", "methods_and_checks": ["Single points, in VASP unless another code is named, on r²SCAN+rVV10 structures that the learned potential PET-MAD searched, at 0 K with static nuclei. One-shot HSE06 is HSE06's energy and levels on r²SCAN+rVV10's orbitals, without self-consistency. The crystals' ionisation energies in HSE06, one-shot or self-consistent, against 9 from photoemission on oxides and GaN: 7% off on average (our mark is 10%), and 3 are too large in size; the changes between them are 71% off (mark 50%), and 24 of 27 go the right way. This missed our marks. A search with twice the effort, from another seed, found a lower form, by over 0.02 J/m², in 0 of 40 bare films that keep their phase. The largest gain was 0.00 J/m², or 0% of their mean surface energy. The records give the forms so found, but a film with no such start may have missed as much. One-shot gaps are wider than self-consistent ones by 10% in TiO2, 32% in CeO2, and within 5% of them in our other compounds that had both."], "members": [{"member": "2 layers", "note": "It keeps its phase only while its symmetry is held.", "r²SCAN+rVV10": 7.67, "one-shot HSE06": 8.39, "HSE06": 8.4}, {"member": "3 layers", "note": "It has left its phase, as it was cut."}, {"member": "4 layers", "note": "It keeps its phase only while its symmetry is held.", "r²SCAN+rVV10": 8.35, "one-shot HSE06": 9.06, "HSE06": 9.09}, {"member": "5 layers", "note": "It keeps its phase only while its symmetry is held.", "r²SCAN+rVV10": 8.28, "one-shot HSE06": 8.99, "HSE06": 9.02}, {"member": "6 layers", "note": "It keeps its phase only while its symmetry is held.", "r²SCAN+rVV10": 8.3, "one-shot HSE06": 9.01, "HSE06": 9.04}, {"member": "7 layers", "note": "It keeps its phase only while its symmetry is held.", "r²SCAN+rVV10": 8.32, "one-shot HSE06": 9.04, "HSE06": 9.06}, {"member": "8 layers", "note": "A film that we count as having left this phase is 0.70 J/m² lower in r²SCAN+rVV10. Any faces with which it leaves its phase are passed over, so its faces needn't be those that it has at other thicknesses.", "r²SCAN+rVV10": 8.16, "one-shot HSE06": 8.88, "HSE06": 8.9}, {"member": "12 layers", "note": "A film that we count as having left this phase is 0.96 J/m² lower in r²SCAN+rVV10. Any faces with which it leaves its phase are passed over, so its faces needn't be those that it has at other thicknesses.", "r²SCAN+rVV10": 8.24, "one-shot HSE06": 8.95}], "agreement": {"margin": 0.05, "all methods": {"on_each_member's_sign": {"agree": 7, "disagree": 0}, "on_each_pair's_order": {"agree": 15, "disagree": 0, "too_close_to_tell": 6}}, "one-shot HSE06 against r²SCAN+rVV10": {"on_each_member's_sign": {"agree": 7, "disagree": 0}, "on_each_pair's_order": {"agree": 15, "disagree": 0, "too_close_to_tell": 6}, "mean_difference": 0.714, "mean_absolute_difference_as_percent_of_the_mean_size": 8.7, "mean_absolute_difference_in_changes_between_members_as_percent_of_their_mean_size": 2.5}, "HSE06 against r²SCAN+rVV10": {"on_each_member's_sign": {"agree": 6, "disagree": 0}, "on_each_pair's_order": {"agree": 10, "disagree": 0, "too_close_to_tell": 5}, "mean_difference": 0.738, "mean_absolute_difference_as_percent_of_the_mean_size": 9.0, "mean_absolute_difference_in_changes_between_members_as_percent_of_their_mean_size": 1.3}}}, {"quantity": "the mean surface stress, in N/m", "methods_and_checks": ["Single points, in VASP unless another code is named, on r²SCAN+rVV10 structures that the learned potential PET-MAD searched, at 0 K with static nuclei. One-shot HSE06 is HSE06's energy and levels on r²SCAN+rVV10's orbitals, without self-consistency. It hasn't been checked against measurements. A search with twice the effort, from another seed, found a lower form, by over 0.02 J/m², in 0 of 40 bare films that keep their phase. The largest gain was 0.00 J/m², or 0% of their mean surface energy. The records give the forms so found, but a film with no such start may have missed as much."], "members": [{"member": "2 layers", "note": "It keeps its phase only while its symmetry is held.", "r²SCAN+rVV10": 2.29}, {"member": "3 layers", "note": "It has left its phase, as it was cut."}, {"member": "4 layers", "note": "It keeps its phase only while its symmetry is held.", "r²SCAN+rVV10": 4.32}, {"member": "5 layers", "note": "It keeps its phase only while its symmetry is held.", "r²SCAN+rVV10": 4.98}, {"member": "6 layers", "note": "It keeps its phase only while its symmetry is held.", "r²SCAN+rVV10": 5.54}, {"member": "7 layers", "note": "It keeps its phase only while its symmetry is held.", "r²SCAN+rVV10": 6.14}, {"member": "8 layers", "note": "A film that we count as having left this phase is 0.70 J/m² lower in r²SCAN+rVV10. Any faces with which it leaves its phase are passed over, so its faces needn't be those that it has at other thicknesses.", "r²SCAN+rVV10": 4.91}, {"member": "12 layers", "note": "A film that we count as having left this phase is 0.96 J/m² lower in r²SCAN+rVV10. Any faces with which it leaves its phase are passed over, so its faces needn't be those that it has at other thicknesses.", "r²SCAN+rVV10": 5.59}]}]}